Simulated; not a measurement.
{"formula": "TlCuMn2Cl6", "space_group": "C2/c", "property": "Bader charges", "method": {"name": "r²SCAN+U+rVV10 (U = 1.7 eV on Mn), with Bader's analysis of the density", "program": "our DFT code", "known_error": "In our tests on over 100 crystals, our DFT code's and VASP's mean charges of an element differed by 0.01 e in the median, and by about 0.3 e at most, in perchlorates, where our DFT code's match a calculation with all the electrons."}, "notes": ["A Bader charge is not an oxidation state: in a salt it's usually smaller, and in an alloy it also counts how the atoms share the space.", "Our own script averages the atoms' charges, and gives any maximum of the density on a bond between two like atoms of a non-metal or metalloid to those atoms.", "The values leave out spin–orbit coupling.", "The remaining notes are on the crystal's structure and ground state.", "r²SCAN binds monovalent Cu in halides too weakly against divalent Cu and the metal, by 0.3 to 0.5 eV for each Cu atom in our tests against measurement. So it makes the real CuCl, CuBr and CuI unstable, and halides with less Cu too stable.", "In our tests on five chlorides and bromides, the gap in r²SCAN with a U was up to 1.5 eV too narrow.", "With spin–orbit coupling a gap in r²SCAN+U+rVV10 is usually too narrow, so it needn't be nearer the real one than the gap without.", "r²SCAN+U+rVV10 can choose the wrong magnetic order, or give one to a crystal that really has none."], "caution": "The crystal's structure or ground state is in some doubt; see the notes after the results.", "structure": {"cell": {"a": 13.154, "b": 11.91, "c": 7.29, "beta": 111.28}, "sites": [["Tl", "4e", 0, 0.1622, 0.25], ["Cu", "4e", 0, 0.8287, 0.25], ["Mn", "8f", 0.1848, 0.4338, 0.192], ["Cl", "8f", 0.1222, 0.2728, 0.0001], ["Cl", "8f", 0.122, 0.055, 0.6708], ["Cl", "8f", 0.1294, 0.4094, 0.4712]], "relaxed_in": "r²SCAN+U+rVV10 (U = 1.7 eV on Mn)", "starting_structure": "a calculated one from the Alexandria database"}, "values": {"mean_charges_e": {"Tl": 0.77, "Cu": 0.68, "Mn": 1.41, "Cl": -0.71}, "mean_basin_volumes_Å3": {"Tl": 29.7, "Cu": 14.3, "Mn": 14.3, "Cl": 31.8}}, "ground_state": {"method": "r²SCAN+U+rVV10", "program": "our DFT code", "energy_above_hull_meV_per_atom": 111, "magnetic_order": "antiferromagnetic"}, "notes_on_the_results": {"notes": ["The remaining notes are on the crystal's structure and ground state.", "The crystal's relaxation moved far from the starting structure."]}, "run_times": {"this_property": ["Our DFT code, r²SCAN+U+rVV10 single point with Bader charges (20 atoms, 75 k-points, spin-polarised): 2.0 min on 16 vCPUs (Intel Xeon)."]}}